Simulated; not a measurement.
{"formula": "Pb2SiSe4", "space_group": "P2_1/c", "property": "effective masses", "method": {"name": "r²SCAN+rVV10 without spin–orbit coupling or phonons, as the bare bands' conductivity masses, averaged over each edge's carriers at 300 K", "program": "The DFT code and BoltzTraP2 26.3.1", "known_error": "Without spin–orbit coupling, masses in compounds of Tl, Pb, Bi, Po or At can be far off, and in our tests on two lead chalcogenides were about four times the measured ones or more."}, "notes": ["A carrier's mass is the harmonic mean over directions.", "The distance to the next band is the least at one k-point, among the states within 0.1 eV of the edge.", "Spin–orbit coupling on its heavy atoms can change the masses markedly.", "Coordinates of k are in the reciprocal axes of the conventional cell.", "The remaining notes are on the crystal's structure and ground state.", "Without spin–orbit coupling, the gap in r²SCAN+rVV10 of a compound of Pb, Bi or Po can be far wider than the real one, as it is in PbTe and Bi₂Te₃.", "With spin–orbit coupling a gap in r²SCAN+rVV10 is usually too narrow, so it needn't be nearer the real one than the gap without."], "caution": "The crystal's structure or ground state is in some doubt; see the notes after the results.", "values": {"electron_mass_mₑ": 0.49, "electron_masses_by_direction_mₑ": {"at 25° from [101]": 0.27, "along b": 0.48, "at 2° from [10−1]": 3.2}, "electron_density_of_states_mass_mₑ": 1.0, "effective_density_of_conduction_states_at_300_K_per_cm3": 2.6e+19, "conduction_bottom_at": "near k = (0.17, 0, −0.32)", "distance_to_the_next_conduction_band_eV": 0.01, "hole_mass_mₑ": 1.0, "hole_masses_by_direction_mₑ": {"at 8° from a": 0.59, "at 8° from the normal to the ab plane": 1.3, "along b": 2.2}, "hole_density_of_states_mass_mₑ": 2.5, "effective_density_of_valence_states_at_300_K_per_cm3": 1e+20, "valence_top_at": "near k = (0.53, 0.18, −0.27)", "distance_to_the_next_valence_band_eV": 0.0}, "structure": {"cell": {"a": 8.557, "b": 7.135, "c": 13.696, "beta": 108.06}, "sites": [["Pb", "4e", 0.0552, 0.1541, 0.3718], ["Pb", "4e", 0.4422, 0.6469, 0.1347], ["Si", "4e", 0.2023, 0.2422, 0.1438], ["Se", "4e", 0.0701, 0.7386, 0.9457], ["Se", "4e", 0.2543, 0.527, 0.7364], ["Se", "4e", 0.2704, 0.0246, 0.7635], ["Se", "4e", 0.3686, 0.2331, 0.5422]], "relaxed_in": "r²SCAN+rVV10", "starting_structure": "a measured one from the Crystallography Open Database"}, "ground_state": {"method": "r²SCAN+rVV10", "program": "dft", "energy_above_hull_meV_per_atom": 0, "magnetic_order": "none"}, "notes_on_the_results": {"notes": ["The conduction band comes within 0.02 eV of its bottom at Γ too.", "The remaining notes are on the crystal's structure and ground state.", "The ground state's band edges weren't searched for again with spin–orbit coupling, so its gap with that may be too wide."]}, "run_times": {"this_property": ["r²SCAN+rVV10 single point with band energies, 7 runs (28 atoms, 12 k-points): from 10 s (bands at 2 k-points) to 2.7 min (bands at 320 k-points) on 16 vCPUs (AMD EPYC), summing to 8.3 min.", "BoltzTraP2, band interpolation and Boltzmann transport (28 atoms, 12 bands, 682 irreducible k-points): 19 s on 4 vCPUs (AMD EPYC).", "Together these used 2.2 vCPU-hours."]}}